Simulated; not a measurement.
{"formula": "Er3CuSiS7", "space_group": "P6_3", "property": "surface energy and band edges", "of": {"face": "(1 1 -2 1)", "terminations": ["S (out of SiS), with S at 0.42 Å, S at 0.97 Å, S at 1.09 Å, Cu at 1.25 Å, Er at 1.50 Å, S at 1.62 Å, Er2Si (out of Er2SiS) at 1.79 Å and S at 2.27 Å beneath it as cut", "S (out of Er2SiS), with S at 1.08 Å, S at 1.59 Å, Si (out of SiS) at 1.93 Å and S at 2.07 Å beneath it as cut"]}, "method": {"name": "r²SCAN on a slab", "program": "our DFT code"}, "notes": ["The cut isn't flat, but goes round some atoms.", "The cut breaks 16.5 Er–S (2.72 to 3.17 Å) bonds per nm², besides 1.6 Er–Cu (3.08 Å) and 0.8 Cu–Cu (2.85 Å) contacts, for the two new faces together.", "The slab's two sides differ, so its energy and stress are their means, and any pair of numbers is in the order of the terminations.", "The slab is bare and stoichiometric. A learned potential (PET-OMat) chose its cut.", "The remaining notes are on the crystal's structure and ground state.", "Er is calculated as trivalent, with its 4f electrons held in the core, so their moment and levels are left out. Its PAW file is pslibrary's, regenerated with an added f projector that was set by agreement with VASP.", "r²SCAN puts Cu's and Ag's filled d levels too high, so such a compound's gap is typically 0.6 to 1.1 eV too narrow, and can close."], "caution": "Some of these results are doubtful; see the notes after them.", "values": {"mean_surface_energy_J_per_m2": null, "ionisation_energy_eV": null, "electron_affinity_eV": null}, "structure": {"cell": {"a": 9.769, "c": 5.693}, "sites": [["Er", "6c", 0.1323, 0.358, 0], ["Cu", "2a", 0, 0, 0.4436], ["Si", "2b", "1/3", "2/3", 0.5891], ["S", "2b", "1/3", "2/3", 0.2196], ["S", "6c", 0.0982, 0.259, 0.4634], ["S", "6c", 0.1048, 0.581, 0.7393]], "relaxed_in": "r²SCAN", "starting_structure": "a calculated one from the Materials Project", "slab": {"atoms": 120, "thickness_A": 18.5, "surface_cell": {"a": 11.31, "b": 11.31, "gamma": 96.9}}}, "ground_state": {"method": "r²SCAN", "program": "our DFT code", "energy_above_hull_meV_per_atom": 0, "magnetic_order_without_4f_moments": "none"}, "notes_on_the_results": {"notes": ["As cut, the slab has an electric field inside, from a polar cut or from charge that passes between its sides, and it wasn't relaxed. Another termination of this face needn't have one. Such a field tilts a slab's levels, and makes its energy depend on its thickness. So its figures are unreliable, and none is given as a value."], "on_the_method": {"known_error": "None applies, since it gives no value."}}, "run_times": {"this_property": ["The learned potential PET-OMat, first guess at the structure, which DFT may not use (24 atoms): 11 s on 4 vCPUs (AMD EPYC).", "The learned potential PET-OMat, screening and relaxations of candidate slabs, 5 runs (at most 128 atoms): from 64 s (1 face) to 8.3 min (13 faces) on 16 vCPUs (AMD EPYC), summing to 15 min.", "Our DFT code, r²SCAN relaxation in a fixed cell, 6 runs (cell with vacuum): from 26 s (48 atoms, 6 k-points, 5 steps) to 79 s (120 atoms, 3 k-points, 6 steps) on 16 vCPUs, summing to 5.9 min.", "Our DFT code, r²SCAN single point, 23 runs: from 12 s (48 atoms, 6 k-points, cell with vacuum) to 15 min (120 atoms, 30 k-points, cell with vacuum) on 16 vCPUs (AMD EPYC), summing to 63 min.", "Our DFT code, r²SCAN single point, 5 runs (24 atoms): from 20 s to 38 s (both of those: 36 k-points) on 4 vCPUs (Intel Xeon), summing to 2.4 min.", "Our DFT code, r²SCAN single point with band energies, 3 runs (bands at 18 k-points, cell with vacuum): from 96 s (72 atoms, 12 k-points) to 5.6 min (120 atoms, 8 k-points) on 16 vCPUs (AMD EPYC), summing to 13 min.", "Our DFT code, r²SCAN single point with band energies (24 atoms, 36 k-points, bands at 1 k-point): 22 s on 4 vCPUs (Intel Xeon).", "Our DFT code, HSE06 single point with band energies (24 atoms, 36 k-points, bands at 4 k-points): 4.3 min on 16 vCPUs (Intel Xeon).", "Our DFT code, HSE06 single point, 3 runs (cell with vacuum): from 24 min (48 atoms, 6 k-points) to 37 min (72 atoms, 3 k-points) on 16 vCPUs (AMD EPYC), summing to 95 min.", "Together these used 52 vCPU-hours.", "These runs were for 9 cuts of its faces together."]}}